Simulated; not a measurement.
{"formula": "Ta2Nb3Mo", "space_group": "Cmmm", "property": "orbital make-up of the electronic states", "method": {"name": "r²SCAN, with Löwdin's projections of the states", "program": "our DFT code", "known_error": "In our tests on 61 crystals, our DFT code and VASP agreed within 0.05 eV on a centre and 1 point on a share nine times in ten, but another choice of orbitals often changes a share by 10 to 60% of itself, and typically moves a centre by 0.1 eV, or by 0.3 for an early metal's d and 0.7 for a metal's p."}, "notes": ["Our DFT code projects the states on free atoms' orbitals, made orthogonal by Löwdin's method, and our own script averages over energy, so counts and shares are approximate.", "A shell's centre is the mean energy of the middle 80% of its filled states, over all its element's atoms, and its marks are the means around their 10% and 90% points. Its count includes its share of the bonds, so a formally empty shell has one too.", "Energies are from the Fermi level, and states are counted down to −17 eV. A shell may have gaps between its marks, so its centre is a mean and needn't be a level. Weight in a distant band can pull a mark far out, and the centre too.", "Densities of states are of both spins, and are converged to about 5%, except beside narrow peaks and in dips. Those at the Fermi level are averaged over about 0.1 eV, so beside a steep edge they take in its tail.", "The rest of the states lies in shells that aren't named, such as most elements' outer s, or in no orbital, as between the atoms. Most metals' empty p shells aren't projected on, so their neighbours' counts and shares take in part of that weight.", "These states are calculated without spin–orbit coupling, which would split Ta 5d."], "structure": {"cell": {"a": 4.627, "b": 13.852, "c": 6.582}, "sites": [["Ta", "2a", 0, 0, 0], ["Ta", "2d", 0, 0, 0.5], ["Ta", "4i", 0, 0.3336, 0], ["Nb", "4l", 0, 0.5, 0.2551], ["Nb", "8n", 0, 0.1695, 0.2578], ["Mo", "4j", 0, 0.3344, 0.5]], "relaxed_in": "r²SCAN", "starting_structure": "a calculated one from the Alexandria database"}, "values": {"filled_shells": {"Ta 5d": {"electrons_per_atom": 3.9, "centre_eV": -1.69, "lower_mark_eV": -3.5, "upper_mark_eV": -0.3}, "Nb 4d": {"electrons_per_atom": 4.3, "centre_eV": -1.82, "lower_mark_eV": -3.6, "upper_mark_eV": -0.3}, "Mo 4d": {"electrons_per_atom": 5.3, "centre_eV": -1.9, "lower_mark_eV": -3.5, "upper_mark_eV": -0.5}}, "states_at_the_fermi_level_per_eV_per_atom": 1.17, "mean_states_per_eV_per_atom_in_ranges_from_the_fermi_level": {"−1.5 to 0 eV": 1.37, "−0.3 to 0 eV": 1.41, "0 to 0.3 eV": 0.99, "0 to 1.5 eV": 0.56}, "shares_at_the_fermi_level_percent": {"Nb 4d": 42, "Ta 5d": 33, "Mo 4d": 11, "the rest": 14}, "states_at_the_fermi_level_per_eV_per_atom_of_its_element": {"Ta 5d": 1.14, "Nb 4d": 0.99, "Mo 4d": 0.81}}, "ground_state": {"method": "r²SCAN", "program": "our DFT code", "energy_above_hull_meV_per_atom": 42, "magnetic_order": "none"}, "notes_on_the_results": {"notes": ["Within 1.5 eV of the Fermi level the density of states, per eV and atom and averaged over about 0.1 eV, is highest (1.62) at the lower end of that range. Within 1.5 eV of the Fermi level it is lowest (0.39) at +1.35 eV."]}, "run_times": {"this_property": ["Our DFT code, r²SCAN single point with density of states (12 atoms, 384 k-points, 2,250-point k-mesh for the density of states): 48 s on 16 vCPUs (AMD EPYC)."]}}